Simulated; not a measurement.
{"formula": "Ba4BiAsO", "space_group": "I4mm", "property": "spin–orbit splittings at the band edges", "method": {"name": "r²SCAN with spin–orbit coupling", "program": "dft", "known_error": "In our tests on 11 semiconductors with no atom heavier than tellurium, r²SCAN's split-off energies were typically 5% under the measured ones (in Carrier and Wei, arXiv:cond-mat/0403409), while its gaps are usually too narrow, and its spin splittings have had only one test against measurement (Sakano et al., arXiv:1205.3005)."}, "notes": ["The bands, and so the gap, were made self-consistent with spin–orbit coupling, with no atom moved.", "Coordinates of k are in the reciprocal axes of the conventional cell.", "The remaining notes are on the crystal's structure and ground state.", "The ground state's two gaps alone don't show whether spin–orbit coupling has inverted the bands.", "Without spin–orbit coupling, the gap in r²SCAN+rVV10 of a compound of Pb, Bi or Po can be far wider than the real one, as it is in PbTe and Bi₂Te₃.", "With spin–orbit coupling a gap in r²SCAN+rVV10 is usually too narrow, unless the bands are inverted, so it needn't be nearer the real one than the gap without."], "caution": "Some of these results are doubtful; see the notes after them.", "values": {"r²SCAN_gap_without_the_coupling_eV": 0.91, "r²SCAN_gap_with_the_coupling_eV": 0.54, "valence_top_at": "zone-boundary point k = (0, 0, 1)", "conduction_bottom_at": "zone-boundary point k = (0, 0, 1)", "valence_spin_splitting_meV": 0, "valence_spin_splitting_coefficient_α_eV_Å": "under 0.05", "conduction_spin_splitting_meV": 0, "conduction_spin_splitting_coefficient_α_eV_Å": 0.05}, "structure": {"cell": {"a": 5.169, "c": 18.385}, "sites": [["Ba", "2a", 0, 0, 0], ["Ba", "2a", 0, 0, 0.3566], ["Ba", "4b", 0, 0.5, 0.1608], ["Bi", "2a", 0, 0, 0.8048], ["As", "2a", 0, 0, 0.5341], ["O", "2a", 0, 0, 0.1395]], "relaxed_in": "r²SCAN+rVV10", "starting_structure": "a calculated one, made by putting other elements into a structure from the Materials Project or the Crystallography Open Database and relaxing it with the learned potential PET-OMat"}, "ground_state": {"method": "r²SCAN+rVV10", "program": "dft", "energy_above_hull_meV_per_atom": 0, "magnetic_order": "none"}, "notes_on_the_results": {"notes": ["In so narrow a gap the coupling may have inverted the bands, which this calculation doesn't check.", "Without the coupling, neither edge is a threefold level that lies clear of the other bands, so no split-off energy is given.", "Spins at the valence edge: the band's two branches lie within 1 meV of each other. Near the zone-boundary point k = (0, 0, 1) they have no splitting that is linear in k, or one with a coefficient under 0.05 eV Å.", "Spins at the conduction edge: the band's two branches lie within 1 meV of each other. Near the zone-boundary point k = (0, 0, 1) they part by 2αk, with a linear coefficient α of 0.05 eV Å across [0 0 1] and next to nothing along it. The spins circle round the point at right angles to k, in Rashba's pattern. Their component along any one axis makes up at most 50% of their squared length, with each direction of k weighted by its splitting squared. Rashba's pattern makes up 100% of the spins' squared length, with the same weights."]}, "run_times": {"this_property": ["r²SCAN single point, 2 runs (7 atoms): 7 s (75 k-points) and 9 s (147 k-points) on 4 vCPUs (Intel Xeon 6975P-C).", "r²SCAN single point with band energies, 2 runs (7 atoms, 100 k-points): 9 s (bands at 3 k-points) and 23 s (bands at 61 k-points) on 4 vCPUs (Intel Xeon 6975P-C).", "r²SCAN+SOC single point with band energies (7 atoms, 64 k-points, with a search for the band edges over many further k-points): 30 s on 16 vCPUs (AMD EPYC).", "Together these used 11 vCPU-minutes."]}}